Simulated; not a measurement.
{"formula": "RbH", "space_group": "Fm-3m", "property": "point defect", "of": {"defect": "interstitial Li"}, "method": {"name": "HSE06 supercell at one k-point, with the atoms held where r²SCAN+rVV10 left them after a search in PBEsol, and corrected for its size", "program": "VASP 6.6.1, with our DFT code for the band gap and the permittivities, and pydefect 0.10.1 for the correction"}, "notes": ["Charges from +1 to −1 were calculated, in a supercell of 54 atoms whose images lie 12.6 Å apart. There, at one mean-value k-point, away from Γ, VASP relaxed four defect structures with PBEsol, and then, with r²SCAN+rVV10, the best at each charge that the defect held. A relaxation stops, often at its first step in the second functional, once it is predicted to gain under 4 meV more in the first or 8 meV in the second, and that gain is counted. One that runs out of steps may have up to 50 meV left. The size correction (after Kumagai and Oba) uses a static permittivity of 7.2.", "Only its likeliest places were calculated, so a lower one may have been missed. Only the nearest neighbours are listed, so longer bonds may be left out.", "The remaining notes are on the crystal's structure and ground state.", "The gap in r²SCAN+rVV10 is typically 20 to 30% too narrow, by our tests."], "caution": "Some of these results are doubtful; see the notes after them.", "structure": {"cell": {"a": 5.948}, "sites": [["Rb", "4a", 0, 0, 0], ["H", "4b", 0.5, 0.5, 0.5]], "relaxed_in": "r²SCAN+rVV10", "starting_structure": "a measured one, of the deuterated compound, from the Crystallography Open Database"}, "values": {"host_band_gap_eV": 3.9, "stable_charges": [1, 0], "transition_levels": [{"charges": "+1/0", "above_valence_band_eV": 3.77, "below_conduction_band_eV": 0.13, "kind": "shallow donor"}]}, "ground_state": {"method": "r²SCAN+rVV10", "program": "our DFT code", "energy_above_hull_meV_per_atom": 0, "magnetic_order": "none"}, "notes_on_the_results": {"notes": ["VASP then ran HSE06 on two of the defect's structures and on the perfect cell, with the atoms held. Those are the states that were stable in r²SCAN or might become so, and the hybrid hasn't tested any other charge. The valence-band top is the perfect cell's highest level, moved by r²SCAN's step from its k-point to the true top, and the gap of 3.9 eV is HSE06's by our DFT code.", "As the Fermi level rises through the gap, the defect's charge goes from +1 to 0. (+1/0) is shallow: no deeper state of its electron was found, and a hydrogen-like model with a calculated band mass of 0.48 free-electron masses binds it by roughly 0.13 eV. No negative state was found to be stable in the gap.", "Counting from the valence-band top, the study from r²SCAN+rVV10's energies, in the same gap, has (+1/0) shallow, about 0.13 eV from the conduction-band bottom by a hydrogen-like model.", "At a charge of +1, it has 4 H at 1.99 Å.", "In HSE06 some of the charge is in a band at a charge of 0, so that state is left out.", "These further numbers aren't settled. A state at a charge of 0 isn't counted, since some of the charge is in a band. If it is counted, then by HSE06's own states, at +1 and 0, (+1/0) lies 0.19 eV below the conduction-band bottom. The energy of so spread an electron depends on the cell. At its one k-point, the perfect crystal's lowest empty level lies 0.23 eV above the conduction-band bottom, and the electron gains up to 0.09 eV by exchange with itself.", "A shallow level's depth isn't the hybrid's own, since the model takes its mass and permittivity from the study in r²SCAN. HSE06 often makes so wide a gap too narrow, by a few tenths of an eV or, in the widest, by over 2 eV, so levels may lie further from one edge or both than is given, and one just inside the true gap may be missed.", "The remaining notes are on the crystal's structure and ground state.", "Learned potentials relaxed some other structures of this formula and put them higher, and DFT didn't calculate them, so one may still be lower."], "on_the_method": {"known_error": "This sort of defect wasn't checked systematically, but donors' levels deeper than 0.1 eV were 0.3 eV from measured ones on average, and anion vacancies' 0.5 eV."}}, "run_times": {"this_property": ["Our DFT code, r²SCAN single point, 2 runs (2 atoms): 3 s (6×6×6 k-mesh) and 4 s (9×9×9 k-mesh) on 4 vCPUs (AMD EPYC).", "Our DFT code, r²SCAN single point with band energies, 2 runs (2 atoms, 6×6×6 k-mesh): 4 s (bands at 47 k-points) and 4 s (bands at 3 k-points) on 4 vCPUs.", "Our DFT code, HSE06 single point with band energies (2 atoms, 5×5×5 k-mesh, bands at 1 k-point): 5 s on 16 vCPUs (AMD EPYC).", "Our DFT code, r²SCAN single point with band energies (2 atoms, 7×7×7 k-mesh, bands at 4 k-points): 4 s on 4 vCPUs (AMD EPYC).", "Our DFT code, r²SCAN DFPT Γ-point phonons, permittivity and Born charges with their ground state (2 atoms, 6×6×6 k-mesh, further k-points of its own for the field's response): 8 s on 4 vCPUs (AMD EPYC).", "pydefect, finite-size charge corrections, 5 runs: 2 to 3 s each on 4 vCPUs, summing to 11 s.", "Its runs, timed or not, include those on the perfect crystal, and the semilocal search for the defect's structures."]}}